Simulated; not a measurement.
{"film": "amorphous In–Zn oxide (In:Zn = 1:5)", "defect": "two H in an oxygen vacancy", "series": "Pairs of H in oxygen vacancies in amorphous In–Zn oxide (In:Zn = 1:5), from site to site", "method": "Plane-wave PAW DFT in our DFT code, at the one k-point (¼, ¼, ¼) and at the film's own fixed lattice. r²SCAN found the structures, with the middle of a smooth cutoff at 330 eV in the searches and then at 540 eV. HSE06, DD-PBE0 and HISS are single points at those structures, at 510 eV. DD-PBE0 has 1/ε∞ = 0.253 of exact exchange, by the film's calculated ε∞, and HISS is a double range-separated hybrid. An even number of electrons was relaxed without spin, and then tested for a lower magnetic state in r²SCAN, but in the hybrids only at saddles with a narrow gap. \"HSE06, relaxed\" is no single point, but has each structure converged again in HSE06. At each charge DFT relaxed starting structures about the site, and for a full shell that stayed there a learned potential proposed more. The lowest form at the site was taken, which needn't be the lowest in the cell. Where hops were searched, it then settled, step by step, into any lower minimum that it reaches with its electrons kept, either over less than 0.2 eV or, if that minimum is no hop away, by a way no higher than its lowest hop. Values are for the settled form unless they say otherwise. At charge 0 only forms with both H on metals were searched, and others may lie lower. At +2, which was searched less widely, the pair is H₂, or one H on metal with a hydroxyl near it. A formation energy has the Fermi level at the conduction edge, counts O from ½O₂ and H from ½H₂ at rest, and has Kumagai and Oba's correction for a charge's images. A level (q/q′) is the Fermi level at which those charges tie. Levels are counted from the same method's conduction edge in the perfect cell, with its atoms at rest, so a negative one is in the gap and a positive one in the band. That edge is at Γ, from a 2×2×2 mesh. Electrons that spread over more than a quarter of the atoms are the band's, and give no value. Atoms' shares and charges, lengths and harmonic wavenumbers are r²SCAN's. A free energy adds the ideal gas and three modes for each atom that comes or goes, and no other change in the film's vibrations or edges. To see whether the glass itself had relaxed, each full shell's form was undone, with any missing O put back in the best of up to 25 holes. A form one hop away wasn't, and may include such a gain. It's the end of one of the lowest few hops, and others may end lower. In, Ga and Zn count as bonded to O within 2.65, 2.35 and 2.5 Å, and to H within 2.45, 2.2 and 2.25. A bond to O is broken or made if it passes that by 0.15 Å on both sides. Coordinates are in Å from the O, the vacant site, the H or the middle of two H.", "film's_making": "The film is modelled by 6 cubic, periodic and stoichiometric cells of 150 atoms, with no surface and no hydrogen of their own. A learned potential cooled each from a melt, at 30 K/ps from 1,900 to 700 K, at no pressure. Most compositions were cooled more slowly, but those like this one then tend to crystallise. 2 more of this film's cells were dropped for beginning to crystallise. r²SCAN relaxed the cells to zero pressure, though a cube keeps a shear stress of about 1 GPa, and aged them: it put a vacancy (neutral, and +2) or a proton at each O, or a hydride beside each metal atom, relaxed, undid that and relaxed again, and kept any form that was over 0.04 eV lower with no O–O or metal–metal bond. A wider search can still find lower ones. A sputtered or ALD film isn't made so, and its structure may differ.", "known_errors": "At 34 sites r²SCAN's search was repeated with twice the effort and another seed. Of their 60 forms, 49 kept their energy within 0.05 eV. Seven came out lower, by up to 0.4 eV (about 30% of r²SCAN's gap), and four higher, by up to 0.75. Forms in five compositions were relaxed again in cells eight times as large, in r²SCAN at the lower cutoff and with no new search. Some bare vacancies then gave their electrons to the band, and fell by 0.4 to 1.5 eV (30% of r²SCAN's gap or more), so the small cell can hold forms that a film wouldn't. They were all three neutral ones whose filled level lay within 0.3 eV of the conduction edge, three of 13 from there to 0.7, and seven of nine at +1 within 0.6, but none of 13 deeper forms. With electrons kept at the defect, 39 levels moved by 0.05 eV (root mean square; 4% of that gap), and 81 formation energies by 0.06, but 20 others, in which more than five atoms move over 0.5 Å, by 0.18 (15%). At the same structures, 16 r²SCAN levels differed in VASP by 0.04 eV, and 40 formation energies by 0.07 (root mean squares; 3 and 5% of the gap). From each method's conduction edge, 29 levels lay on average 0.57 eV higher in r²SCAN than in the RPA with G₀W₀'s edge, and 0.40 higher in HSE06 (19 and 14% of G₀W₀'s gap). DD-PBE0's and HISS's differed from the RPA's by 2 and 5% of it (root mean squares), though their gaps are 17% wider.", "lab_check": "We found no measured thermodynamic level or formation energy of this defect in an amorphous film, so those and their trends with composition are unchecked. HSE06's gap of amorphous InGaZnO₄ is 21% under measured ones, and DD-PBE0's and HISS's are 8 to 9% over.", "cell": {"atoms": "In12 Zn60 O78", "side_Å": 12.31, "film's_density_g/cm³": 5.92}, "site": "cell 1, site 141 (In3), an O that was chosen at random, apart from its cell's others, but its defect then led to a lower form of the cell, in which it needn't be a typical one", "that_O_in_the_perfect_film": {"its_metals_(and_how_many_O_each_has)": "In at 2.09 Å (5 O), In at 2.10 Å (5 O), In at 2.13 Å (5 O)", "Bader_charge_e": -1.28, "electron's_potential_energy_over_the_mean_at_O_eV": 0.12, "atoms_within_3.5_Å_xyz": "O 0.00 0.00 0.00; In -1.87 0.14 0.90; In 0.64 -0.63 -1.90; In 1.80 0.31 1.10; O 1.76 2.27 0.33; O 1.44 -1.34 2.24; O -1.27 -0.30 -2.80; O 0.90 1.45 -2.70; O -1.99 2.40 0.78; O -1.17 0.35 2.99; O 0.71 -2.69 -1.77"}, "cell's_gap_eV": {"r²SCAN": 1.02, "HSE06": 2.16, "DD-PBE0": 2.87, "HISS": 3.04, "HSE06, relaxed": 2.19}, "calculated_static_permittivity_in_the_correction": 12.1, "charges": [{"charge": "+2", "starting_structures": "31, of which 1 went to another place or bonding", "hydrogen_is": "one H on metal and a hydroxyl", "hydrogen": [{"nearest_O_Å": 0.973, "next_O_Å": 2.6, "between_those_O_Å": 3.18, "nearest_O's_metals": "Zn at 2.07 Å (4 O), Zn at 2.08 Å (4 O), In at 2.30 Å (5 O)", "other_H_Å": 1.817, "Bader_charge_e": 0.56}, {"nearest_O_Å": 2.7, "its_metals": "In at 1.76 Å (4 O)", "other_H_Å": 1.817, "Bader_charge_e": -0.39}], "from_the_chosen_site_Å": 1.86, "film's_change": {"furthest_move": "O by 1.15 Å", "move_over_0.5_Å": "2 O and 1 In", "bonds_broken": "2 Zn–O", "bonds_made": "1 In–O and 1 Zn–O"}, "H's_wavenumbers_cm⁻¹": [3582, 1633, 895, 784, 611, 510], "formation_energy_eV": {"r²SCAN": 2.02, "HSE06": 2.16, "DD-PBE0": 2.79, "HISS": 2.99, "HSE06, relaxed": 2.22}, "of_which_the_images'_correction_in_r²SCAN_eV": 0.47, "to_add_for_a_free_energy_eV": {"for its O, against 0.2 bar of O₂": {"100 °C": -0.38}, "for its H, against 0.05 bar of H₂": {"100 °C": 0.72}, "note": "Those two gases can't be in equilibrium together. In H₂, water sets a far lower potential for O, which wasn't calculated."}}, {"charge": "+1", "starting_structures": "2, of which 1 trapped their charge elsewhere in the film and 1 gave electrons to the conduction band", "no_form": "r²SCAN found none here, and the hybrids weren't tried."}, {"charge": "0", "starting_structures": "37", "hydrogen_is": "two H on metals", "hydrogen": [{"nearest_O_Å": 2.855, "its_metals": "In at 1.74 Å (4 O), In at 2.35 Å (4 O)", "other_H_Å": 2.32, "Bader_charge_e": -0.4}, {"nearest_O_Å": 2.516, "its_metals": "In at 1.80 Å (4 O), In at 1.90 Å (5 O)", "other_H_Å": 2.32, "Bader_charge_e": -0.45}], "from_the_chosen_site_Å": 0.65, "film's_change": {"furthest_move": "O by 0.75 Å", "move_over_0.5_Å": "2 O, 1 In and 2 Zn", "bonds_broken": "4 Zn–O", "bonds_made": "1 In–O and 3 Zn–O"}, "atoms_within_3.5_Å_xyz": "H -1.01 0.15 0.54; H 1.01 -0.15 -0.54; In 1.24 0.36 1.17; In 0.36 -0.68 -2.25; O 0.96 2.37 0.65; O 0.73 -1.23 2.33; In -2.58 0.31 1.29; O -1.76 -0.15 -2.48; O 0.43 1.58 -2.57; O 0.20 -2.66 -1.64; Zn 0.95 2.85 -1.21; O 3.22 -0.83 0.87", "H's_wavenumbers_cm⁻¹": [1828, 1740, 616, 548, 501, 459], "formation_energy_eV": {"r²SCAN": 3.15, "HSE06": 2.98, "DD-PBE0": 2.98, "HISS": 3.13, "HSE06, relaxed": 2.99}, "a_lower_form_one_hop_away": {"hop": "from two H on metals to one H on metal and a hydroxyl", "barrier_in_r²SCAN_eV": 0.93, "formation_energy_eV": {"r²SCAN": 3.02, "HSE06": 2.81, "DD-PBE0": 2.82, "HISS": 3.1}}, "to_add_for_a_free_energy_eV": {"for its O, against 0.2 bar of O₂": {"100 °C": -0.38}, "for its H, against 0.05 bar of H₂": {"100 °C": 0.57}, "note": "Those two gases can't be in equilibrium together. In H₂, water sets a far lower potential for O, which wasn't calculated."}}], "level_(+2/0)_from_the_conduction_edge_eV": {"r²SCAN": 0.57, "HSE06": 0.41, "DD-PBE0": 0.09, "HISS": 0.07, "HSE06, relaxed": 0.39}, "that_level_with_the_lower_forms_one_hop_away_eV": {"r²SCAN": 0.5, "HSE06": 0.33, "DD-PBE0": 0.01, "HISS": 0.05}, "stable_charge_at_the_conduction_edge,_before_any_hop": {"r²SCAN": "+2", "HSE06": "+2", "DD-PBE0": "+2", "HISS": "+2", "HSE06, relaxed": "+2"}, "those_methods_agree_on_it": true, "notes": ["Adding this defect and undoing it lowered the cell by 0.52 eV in r²SCAN, so the search began again from the lower cell, in which the chosen O may have moved, and all values are counted from that."], "note_on_the_runs": "A run of rough relaxations has up to four, with the time of all and the steps of the longest.", "run_times": ["rough r²SCAN relaxations of a search, in our DFT code, 96 runs (150 to 151 atoms): 50 to 2,237 s each on 4 vCPUs (AMD EPYC, Intel Xeon).", "relaxations with a learned potential, and not DFT, 6 runs (151 atoms): 4 to 6 s each on one shared H100.", "r²SCAN relaxation and single point, in our DFT code, 5 runs (150 to 151 atoms): 123 to 695 s each on 8 vCPUs (AMD EPYC, Intel Xeon).", "single points in HSE06, DD-PBE0, HISS, with the search for lower states, in our DFT code, 3 runs (150 to 151 atoms): 547 to 2,964 s each on 16 vCPUs (AMD EPYC, Intel Xeon).", "HSE06 relaxation and single point, in our DFT code, 3 runs (150 to 151 atoms): 360 to 939 s each on 16 vCPUs (AMD EPYC, Intel Xeon).", "r²SCAN force constants by finite differences, in our DFT code, 3 runs (150 to 151 atoms): 236 to 469 s each on 8 vCPUs (AMD EPYC, Intel Xeon).", "the molecule O₂ in each method, in our DFT code (2 atoms): 44 s on one H200.", "the molecule H₂ in each method, in our DFT code (2 atoms): 64 s on one H200.", "rough r²SCAN relaxations of a search, in our DFT code (150 atoms): 7 s on one H200.", "single points in r²SCAN, HSE06, DD-PBE0, HISS, with the search for lower states, in our DFT code (150 atoms): 10,593 s on 16 vCPUs (Intel Xeon).", "single points in HSE06, with the search for lower states, in our DFT code (150 atoms): 37 s on one H100.", "r²SCAN relaxation and single point, in our DFT code (150 atoms): 10 s on one H200."]}